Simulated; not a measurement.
{"formula": "Sc3Se4", "space_group": "C2/m", "property": "surface energy and work function", "of": {"face": "(2 0 1)", "termination": "Se, with Sc at 0.56 Å beneath it as cut"}, "method": {"name": "r²SCAN on a slab", "program": "dft", "known_error": "In our r²SCAN tests, work functions were 0.2 eV too low on average and up to 0.7 (37 faces of 16 crystals), and five elements' mean surface energies within 21% of measurement; compounds' are untested."}, "notes": ["The surface stress is rough: in our test on one face of a metal, it went from 0.8 to 1.9 N/m with the mesh and the thickness.", "The cut breaks 10.3 Sc–Se (2.68 to 2.75 Å) bonds per nm², for the two new faces together.", "The slab is bare and stoichiometric. A learned potential (PET-OMat) chose its cut and starting positions, from which r²SCAN relaxed it. A reconstruction may have been missed, and no other thickness was tried."], "structure": {"cell": {"a": 12.784, "b": 3.842, "c": 6.662, "beta": 101.11}, "sites": [["Sc", "2a", 0, 0, 0], ["Sc", "4i", 0.2483, 0, 0.7438], ["Se", "4i", 0.1271, 0, 0.3695], ["Se", "4i", 0.3759, 0, 0.1259]], "relaxed_in": "r²SCAN", "starting_structure": "a guess, made by putting other elements into another crystal's structure, and relaxing or resizing it with learned potentials", "slab": {"atoms": 28, "thickness_A": 16.6, "surface_cell": {"a": 3.84, "b": 10.26, "gamma": 79.2}}}, "values": {"surface_energy_J_per_m2": 0.5, "work_function_eV": 4.06, "tensile_surface_stress_averaged_over_directions_N_per_m": 1.2, "outer_atoms_move_out_from_slab_middle_A": {"Se": 0.0}}, "ground_state": {"method": "r²SCAN", "program": "dft", "energy_above_hull_meV_per_atom": 0, "magnetic_order": "none"}, "run_times": {"this_property": ["The learned potential PET-OMat, first guess at the structure, which DFT may not use (7 atoms): 11 s on 4 vCPUs (AMD EPYC).", "The learned potential PET-OMat, screening and relaxations of candidate slabs, 3 runs (at most 112 atoms): from 44 s (1 face) to 2.2 min (16 faces) on 16 vCPUs, summing to 3.7 min.", "r²SCAN relaxation in a fixed cell, 3 runs (cell with vacuum): from 14 s (14 atoms, 60 k-points, 5 steps) to 50 s (28 atoms, 25 k-points, 5 steps) on 16 vCPUs, summing to 1.9 min.", "r²SCAN single point, 6 runs: from 22 s (14 atoms, 135 k-points, cell with vacuum) to 47 s (14 atoms, 704 k-points) on 16 vCPUs, summing to 3.5 min.", "Together these used 2.4 vCPU-hours.", "These runs were for 3 cuts of its faces together."]}}